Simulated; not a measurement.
{"formula": "Ta2Nb5Co6", "space_group": "R-3m", "property": "electric field gradients and quadrupole couplings", "method": {"name": "r²SCAN", "program": "dft", "known_error": "In our tests on 74 crystals, none a known magnet or with a U, 83 quadrupole couplings lay typically 10% from the measured ones, but small ones can be far off, and in four salts with nearly degenerate d orbitals Fe's Mössbauer splittings were mostly 1.6 to 3 times too large."}, "notes": ["The gradients are for atoms at rest. Vzz is the tensor's principal value of largest size. A coupling is the size of eQVzz/h, for the isotope's tabulated quadrupole moment Q (Stone, IAEA, INDC(NDS)-0833, 2021). A site's number counts its element's sites in the structure's order.", "Spin–orbit coupling is left out, which can move the gradients at and beside Ta. In our tests it moved some heavy elements' by next to nothing, and Bi's in Bi₂Se₃ by over half.", "The remaining notes are on the crystal's structure and ground state.", "r²SCAN puts the magnetic metals Cr, Fe and Co too low in energy beside many of their compounds, so one that has been made can seem unstable, most of all where that element is among its competing phases.", "r²SCAN can give a metal moments that are too large, or that the real one lacks, and can choose the wrong order."], "caution": "Some of these results are doubtful; see the notes after them.", "structure": {"cell": {"a": 4.944, "c": 26.409}, "sites": [["Ta", "6c", 0, 0, 0.4496], ["Nb", "3a", 0, 0, 0], ["Nb", "6c", 0, 0, 0.1654], ["Nb", "6c", 0, 0, 0.3456], ["Co", "18h", 0.1628, 0.8372, 0.7454]], "relaxed_in": "r²SCAN", "starting_structure": "a calculated one, made by putting other elements into a structure from the Materials Project or the Crystallography Open Database and relaxing it with the learned potential PET-OMat"}, "values": {"sites": {"Ta": {"Vzz_1e21_V_per_m2": 23.7, "asymmetry": 0.06, "isotope": "181Ta", "quadrupole_coupling_size_MHz": 1814, "highest_NQR_line_MHz": 389}, "Nb1": {"Vzz_1e21_V_per_m2": -3.48, "asymmetry": 0.81, "Vzz_axis": "at 31° to its shortest bond (to Co)", "isotope": "93Nb", "quadrupole_coupling_size_MHz": 27.0, "highest_NQR_line_MHz": 4.25}, "Nb2": {"Vzz_1e21_V_per_m2": -6.42, "asymmetry": 0.32, "Vzz_axis": "along c", "isotope": "93Nb", "quadrupole_coupling_size_MHz": 49.6, "highest_NQR_line_MHz": 8.21}, "Nb3": {"Vzz_1e21_V_per_m2": 1.12, "asymmetry": 0.79, "Vzz_axis": "at right angles to c", "isotope": "93Nb", "quadrupole_coupling_size_MHz": 8.69, "highest_NQR_line_MHz": 1.37}, "Co": {"Vzz_1e21_V_per_m2": 1.63, "asymmetry": 0.72, "isotope": "59Co", "quadrupole_coupling_size_MHz": 16.6, "highest_NQR_line_MHz": 3.36}}}, "ground_state": {"method": "r²SCAN", "program": "dft", "energy_above_hull_meV_per_atom": 48, "magnetic_order": "antiferromagnetic"}, "notes_on_the_results": {"notes": ["By Löwdin's projections, Nb1's d orbitals hold 4.53 electrons, and dxy + dx²−y² − (dxz + dyz)/2 − dz² is −0.02, with z along the axis of Vzz; Nb2's d orbitals hold 4.37 electrons, and dxy + dx²−y² − (dxz + dyz)/2 − dz² is +0.06, with z along the axis of Vzz; Nb3's d orbitals hold 4.41 electrons, and dxy + dx²−y² − (dxz + dyz)/2 − dz² is −0.03, with z along the axis of Vzz. These counts move charge from anions to cations, so they compare only between sites with like neighbours, and to about 0.03 electron. A positive imbalance makes Vzz more positive, but uneven p orbitals, which aren't counted, often outweigh it.", "At Ta and Co, a coarser mesh of k-points may change the gradient by up to a quarter, or by 0.04 × 10²¹ V/m² where it is small.", "The gradients are those of the magnetic state, whose order, uneven filling of the orbitals or slight distortion can give a site a gradient or an asymmetry that the structure's symmetry forbids. Where it makes a site's atoms differ, the largest is given. Vzz runs from +1.25 to +1.63 at Co. An NQR line leaves out the hyperfine field of that order, which would split it.", "Where the asymmetry is near 1, Vzz's sign and axis say little.", "The remaining notes are on the crystal's structure and ground state.", "Another structure of this formula, one from OQMD in space group R-3m too but with its atoms arranged differently, lies 9 meV per atom below the crystal.", "In its magnetic order, a distortion strains the crystal by up to 1.7% and shifts atoms by up to 0.01 Å, which is averaged out in the structure that is given."]}, "run_times": {"this_property": ["r²SCAN single point with electric field gradients, 2 runs (13 atoms, spin-polarised): 2.2 min (500 k-points) and 9.4 min (1,014 k-points) on 16 vCPUs.", "r²SCAN single point (13 atoms, 500 k-points, spin-polarised): 2.5 min on 16 vCPUs (AMD EPYC).", "Together these used 3.8 vCPU-hours."]}}